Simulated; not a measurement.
{"formula": "Ho6Ni2Sn", "space_group": "Immm", "property": "optical response and colour of a metal", "method": {"name": "r²SCAN", "program": "our DFT code", "known_error": "In our tests on 21 metals, its reflectance near 633 nm missed the measured one by 4 percentage points in the median, but by 19 to 28 in copper, TiN and AuAl₂, and in an earlier test by 38 in VN."}, "notes": ["The spectrum is that of independent particles, without local fields or spin–orbit coupling. The free electrons' damping isn't calculated, but taken as 0.1 eV. The transitions between bands are smeared by 0.1 eV, and their lifetimes, which would smooth peaks and dips, are left out.", "A reflectance is a flat surface's at normal incidence, and the colour is that of its mirror reflection in daylight. They and ε are means over polarisations. The film is free-standing and has that mean ε, and the sunlight is AM1.5G. The sphere is far smaller than the wavelength, and a value for a range is a mean over photon energy.", "The 4f electrons of Ho are held in the core, so every transition from or to them is missing.", "The lowest plasmon is taken as the first energy at which ε₁ rises through zero with an ε₂ under 2, or under 5 if that zero is sharp. The strongest peak of energy loss can lie far higher. Over 8 eV ε₁ often grazes zero, so the plasmon can be many eV wide, and another zero could have counted. Its energy hasn't been tested against measurement.", "The remaining notes are on the crystal's structure and ground state.", "Ho is calculated as trivalent, with its 4f electrons held in the core, so their moment and levels are left out. Its PAW file is pslibrary's, regenerated with an added f projector that was set by agreement with VASP.", "The ground state's values with spin–orbit coupling are our DFT code's without it, plus the changes that VASP finds in r²SCAN, since our DFT code can't add it with our PAW files that hold 4f electrons in the core."], "structure": {"cell": {"a": 9.222, "b": 9.633, "c": 10.031}, "sites": [["Ho", "8l", 0, 0.2939, 0.2296], ["Ho", "8m", 0.191, 0, 0.1737], ["Ho", "8n", 0.2949, 0.3189, 0], ["Ni", "4g", 0, 0.1464, 0], ["Ni", "4i", 0, 0, 0.3748], ["Sn", "2b", 0, 0.5, 0.5], ["Sn", "2d", 0.5, 0, 0.5]], "relaxed_in": "r²SCAN", "starting_structure": "a calculated one from the Materials Project"}, "values": {"unscreened_plasma_energy_of_free_electrons_eV": 1.67, "least_unscreened_plasma_energy_over_polarisations_eV": 1.54, "polarisation_of_plasmon_and_onset": "along c", "lowest_plasmon_eV": 13.46, "interband_onset_eV": null, "reflectance_percent": {"450 nm": 49, "550 nm": 52, "633 nm": 55, "650 nm": 55}, "permittivity_at_633_nm": {"ε1": -2.2, "ε2": 18}, "interband_ε2": {"0.5 eV": 73, "0.75 eV": 49, "1 eV": 35, "1.25 eV": 27, "1.5 eV": 23, "2 eV": 17, "3 eV": 12, "5 eV": 5.9}, "plasmonic_quality_−ε1/ε2_at_633_nm": 0.12, "colour_CIELAB": {"L*": 77, "a*": 2, "b*": 3, "C*": 3}, "sunlight_absorbed_by_an_opaque_piece_percent": 44, "daylight_through_a_10_nm_film_percent": 28, "width_of_hyperbolic_range_eV": 0.0, "absorption_of_a_small_sphere_in_water_um2_per_um3": {"400 to 700 nm": 18, "700 to 1350 nm": 5.7}, "mean_interband_ε2_from_800_to_2500_nm": 38}, "ground_state": {"method": "r²SCAN", "program": "our DFT code", "energy_above_hull_meV_per_atom": 35, "magnetic_order_without_4f_moments": "none"}, "notes_on_the_results": {"notes": ["The free electrons' plasma energy is 1.67 eV (1.7 along a, 1.5 along b and 1.7 along c). The plasmon is given for light polarised along c, where the crystal conducts best. That polarisation's ε₁ first rises through zero at 1.35 eV, but with an ε₂ of 28 that is too damped to count as a plasmon. The lowest zero that is sharp, or has little loss, is the plasmon at 13.46 eV.", "For light polarised along c, the ε₂ of the transitions between bands is already over 1 at 0.3 eV, the lowest energy that is looked at, so no onset is given. A clear window, in which it stays under 1 just above the plasmon, is looked for only where the plasmon lies under 5 eV.", "At 633 nm, by axis, ε is 2.4 + 17i along a, −1.3 + 17i along b and −7.8 + 20i along c. Depending on the polarisation, it reflects 48% along a, 53% along b and 62% along c, a contrast of 14 points.", "The absorption of a small sphere of it in water has no strong, clear peak between 0.5 and 5 eV, but rises to 87 μm² per μm³ by 5 eV. The sphere's plasmon needs ε₁ near −3.5 and a small ε₂.", "From 1.00 eV to 2.65 eV, ε₁ is negative for one polarisation and positive for another, and that is the widest of several such stretches. But to count as hyperbolic it has to be larger in size than ε₂ in both, and no such range is 0.05 eV wide. Within that stretch it comes nearest at 1.96 eV, where ε is 2.4 + 17i along a, −1.3 + 17i along b and −7.8 + 20i along c.", "The remaining notes are on the crystal's structure and ground state.", "Its lanthanide's own metal may have a lower magnetic order or stacking than we have counted, which could raise the energy above the hull slightly.", "In r²SCAN the crystal came out without moments, but a metal with much Ho can have a lower state with weak 5d moments, as the element has. Its formation energy, and any height above the hull, would then be slightly too high."]}, "run_times": {"this_property": ["Our DFT code, r²SCAN single point with independent-particle optics (18 atoms, 192 k-points, 320 bands, k·p interpolation between the k-points): 2.1 min on 16 vCPUs (AMD EPYC)."]}}